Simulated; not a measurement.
{"formula": "K2PbNp3S8", "space_group": "R3m", "property": "refractive index and optical absorption", "method": {"name": "r²SCAN+rVV10 by independent particles, moved to HSE06's gap, without excitons, local fields, phonons or spin–orbit coupling", "program": "dft", "known_error": "We have no test on magnets, and in our tests on 54 other crystals with direct gaps over 1.2 eV, it missed the refractive index measured below the gap by 3% on average."}, "notes": ["Spin–orbit coupling, which is left out, splits a partly filled f shell, and may change the gap and this spectrum markedly.", "The onsets share the error of HSE06's gap. We have no test on such magnets, and in our tests on four magnetic dioxides of actinides HSE06 missed the measured gap by 0.3 eV on average.", "The remaining notes are on the crystal's structure and ground state.", "A partly filled 5f shell has several states in r²SCAN, and a calculation can end in one that is up to 0.1 eV per atom above the lowest, with another gap and another ranking of the magnetic orders.", "The ground state's moments on neptunium are the spins alone, without the orbital moments that spin–orbit coupling brings. The real moments on neptunium, and their order, may be quite different, or they may vanish.", "r²SCAN puts the filled 5f levels of neptunium too high and the empty ones too low, so the real gap may be much wider than r²SCAN's.", "With spin–orbit coupling a gap in r²SCAN+rVV10 is usually too narrow, so it needn't be nearer the real one than the gap without.", "r²SCAN+rVV10 can choose the wrong magnetic order, or give one to a crystal that really has none."], "caution": "Some of these results are doubtful; see the notes after them.", "values": {"refractive_index_at_long_wavelengths": 2.27, "electronic_permittivity": 5.17, "refractive_index_at_589_nm": 2.49, "refractive_index_at_589_nm_by_polarisation": {"across c": 2.57, "along c": 2.32}, "birefringence_at_long_wavelengths": 0.198, "birefringence_at_589_nm": 0.272, "abbe_number": null, "onset_of_direct_absorption_at_1_per_μm_eV": 2.3, "onset_above_band_gap_eV": 0.05, "onset_of_direct_absorption_at_10_per_μm_eV": 2.73, "direct_absorption_at_589_nm_per_μm": 0, "efficiency_of_an_ideal_solar_cell_0.5_μm_thick_by_direct_absorption_percent": 15.5}, "structure": {"cell": {"a": 8.127, "c": 22.457}, "sites": [["K", "3a", 0, 0, 0], ["K", "3a", 0, 0, 0.3655], ["Pb", "3a", 0, 0, 0.6152], ["Np", "9b", 0.1686, 0.8314, 0.8313], ["S", "3a", 0, 0, 0.2294], ["S", "3a", 0, 0, 0.7694], ["S", "9b", 0.1519, 0.8481, 0.103], ["S", "9b", 0.1756, 0.8244, 0.5643]], "relaxed_in": "r²SCAN+rVV10", "starting_structure": "a calculated one from the Alexandria database"}, "ground_state": {"method": "r²SCAN+rVV10", "program": "dft", "energy_above_hull_meV_per_atom": 101, "magnetic_order": "antiferromagnetic"}, "notes_on_the_results": {"notes": ["Every transition is moved up by 1.21 eV, which makes the least direct gap 2.27 eV, as in HSE06. That is also its band gap, to within 0.02 eV.", "The transition across r²SCAN+rVV10's least direct gap is weak: its Kane energy 2|p|²/m is 0.03 eV, as a mean over polarisations (0.00 across c and 0.09 along c). The first transition at that point whose mean Kane energy is 1 eV or more lies 2.14 eV higher.", "Some polarisation reaches 1 per μm at 2.27 eV, and at 2.42 eV all of them do, a spread of 0.15 eV. By axis, it is first reached at 2.40 eV across c and 2.27 eV along c.", "Up to 9 eV, the mean ε₂, smoothed by 0.1 eV, has peaks of 2.1 at 2.8 eV and 6.5 at 5.8 eV.", "The mean index rises by 0.2489 from 656 to 486 nm, for an Abbe number of 6.0, which doesn't count, since the crystal absorbs at or near those wavelengths.", "Sunlight (AM1.5G) offers 9.7 mA/cm² above the band gap of 2.25 eV, of which a film 500 nm thick on a mirror, with no reflection at its front, absorbs 8.6. With only the radiative loss of a perfect absorber with that gap, a film's efficiency would be 15.5%. That is as uncertain as the absorption near the edge.", "The shift exceeds the gap that it corrects, so the strength of the absorption near the edge is uncertain. Where that absorption is strong, the index is uncertain too, even at long wavelengths. In a magnet one shift for all transitions is crude, and those within an ion's own shell, which colour many such crystals, are missing. With Pb and Np, spin–orbit coupling could lower the edge by anything from almost nothing to about 1.2 eV, and no value from this spectrum is corrected for that. If p, d or f levels of Pb and Np form a band edge, spin–orbit coupling mixes them, which can brighten a weak or forbidden transition, though not one that parity forbids, and can shrink the spread between polarisations. r²SCAN+rVV10 misplaces the f levels of Np, so the transitions from or to them are unreliable.", "The order of its spins splits polarisations that the given structure makes alike, so the spread of the onsets is unsure, and the birefringence may owe something to that order."]}, "run_times": {"this_property": ["HSE06 single point with band energies, 2 runs (28 atoms, 15 k-points, bands at 5 k-points, spin-polarised): 28 to 39 min each on 32 vCPUs (Intel Xeon).", "PBEsol+U single point, with its SCF unconverged (28 atoms, 3 k-points, spin-polarised): 2.0 min on 4 vCPUs (Intel Xeon).", "PBEsol+U single point, 2 runs (28 atoms, 3 k-points, spin-polarised): 47 s to 7.0 min each on 4 vCPUs (Intel Xeon).", "PBEsol+U search for the lowest filling of the orbitals (28 atoms, 3 k-points, spin-polarised, light settings): 8.7 min on 4 vCPUs (Intel Xeon).", "r²SCAN+rVV10 single point with independent-particle optics, with its SCF unconverged, 2 runs (28 atoms, 64 k-points, 221 empty bands, spin-polarised): 7.9 to 11 min each on 16 vCPUs (AMD EPYC).", "r²SCAN+rVV10 single point with independent-particle optics (28 atoms, 64 k-points, 221 empty bands, k·p interpolation between the k-points, spin-polarised): 61 min on 32 vCPUs (Intel Xeon).", "r²SCAN+rVV10 single point with independent-particle optics (28 atoms, 64 k-points, 1 k-point for the optics, 117 empty bands, spin-polarised): 12 min on 16 vCPUs (AMD EPYC).", "Together these used 78 vCPU-hours."]}}